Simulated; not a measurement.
{"formula": "Y2Sc2C", "space_group": "P-3m1", "property": "magnetic ground state among collinear orders", "method": {"name": "r²SCAN", "program": "dft", "known_error": "On metals with no moment on V to Ni or in an f shell in our tests, it told rightly whether a magnet has a net moment or is an antiferromagnet in 4 of 7, gave moments to 7 of 18 that have no magnetic order, and made weak magnets' moments several times too large. Its competing phases and elements may have used any of our builds. Put on one zero, their energies agreed within 0.13 meV per atom in nine of ten, but about one magnetic run in fifty ended in another state."}, "notes": ["The moments are spins alone, and a site's is that within a sphere whose radius is about 0.4 of its atom's shortest bond.", "r²SCAN can give a metal moments that are too large, or that the real one lacks, and can choose the wrong order."], "caution": "Some of these results are doubtful; see the notes after them.", "structure": {"cell": {"a": 3.422, "c": 11.693}, "sites": [["Y", "2d", "1/3", "2/3", 0.3755], ["Sc", "2d", "1/3", "2/3", 0.8967], ["C", "1a", 0, 0, 0]], "relaxed_in": "r²SCAN", "starting_structure": "a calculated one from the Open Quantum Materials Database"}, "values": {"magnetic_order": "antiferromagnetic", "kind_of_order_is_decided_in_this_method": false, "net_moment_μB_per_formula_unit": 0.0, "site_moments_μB": {"Y": [0.18, -0.18], "Sc": [0.1, -0.1]}, "list_of_orders": [{"order": "parallel spins (0.3 μB on Y)", "energy_meV_per_magnetic_atom": 0}, {"order": "the ground state's order (spins opposed in all of the Y–Y pairs at 3.58 Å, all at 4.96 Å and none at 8.89 Å)", "energy_meV_per_magnetic_atom": 0.2}, {"order": "spins opposed in all of the Y–Y pairs at 3.58 Å, all at 4.96 Å and all at 8.89 Å", "energy_meV_per_magnetic_atom": 5.1}, {"order": "spins opposed in none of the Y–Y pairs at 3.58 Å, none at 4.96 Å and all at 8.89 Å (0.3 μB on Y)", "energy_meV_per_magnetic_atom": 6.7}]}, "ground_state": {"method": "r²SCAN", "program": "dft", "energy_above_hull_meV_per_atom": 75}, "notes_on_the_results": {"notes": ["By their coarse meshes of k-points, the list's energies can be several meV off.", "The magnetic order is undecided, since the lowest states are too close to rank with confidence. One of them has a net moment of 1.8 μB per formula unit, and the values are for another. Spins are parallel out to 3.42 Å, and opposed in all of the Y–Y pairs at 3.52 Å and in none of the Sc–Y pairs at 3.75 Å.", "This is the lowest state found from ten collinear starts. The list's distances and energies, per Y or Sc atom, are from rougher runs with fewer k-points, on the structure relaxed from parallel spins. With the two compared states relaxed and with the full k-points, this state lies 2.8 meV per Y or Sc atom below parallel spins. The list leaves out further states, from +12.3 up."]}}